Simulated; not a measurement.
{"title": "an adsorbed RuO₂ taking O from the terrace, and leaving as RuO₃, on Ru(0001) with 9 O on the cell's terrace", "sort": "a metal adatom's uptake of a ligand, and its desorption", "process": "chemical etching, by neutral molecules or atoms in a vacuum, with no ions, light or solvent", "equation": "*RuO₂ + *O → RuO₃(g)", "notation": "A star marks an atom or group that is bound to the metal, and (g) one molecule in the gas. The adatom is written with every ligand that touches it, whether or not that also touches the terrace.", "surface": "Ru(0001), with one Ru adatom as *RuO₂, and 9 further O on the terrace in each cell (8.9 per nm²). A learned potential relaxed 240 arrangements, and DFT 3 of the lowest that have just those ligands on the adatom, a further O near it and a whole terrace. The lowest that kept those ligands and the terrace in DFT began the search for paths. But the energies count from a form that r²SCAN+rVV10 puts about 0.24 eV lower. It came from a later check, which compared the minima that DFT had already met with any new ones that a learned potential proposed and DFT relaxed, with the further O at any distance. Another may be lower still.", "series": [{"series": "A metal's adatom takes a ligand from the terrace and desorbs (the element that it takes: O; the atoms of that element that it already has: 2; its other ligands, which are O atoms: 0; the atoms of that element on the cell's terrace: 9)", "what_changes": "the metal and its face", "here": "Ru on Ru(0001)"}, {"series": "A metal's adatom takes a ligand from the terrace and desorbs (the metal and its face: Ru on Ru(0001); the element that it takes: O; its other ligands, which are O atoms: 0; the atoms of that element on the cell's terrace: 9)", "what_changes": "the atoms of that element that it already has", "here": 2}, {"series": "A metal's adatom takes a ligand from the terrace and desorbs (the metal and its face: Ru on Ru(0001); the element that it takes: O; the atoms of that element that it already has: 2; its other ligands, which are O atoms: 0)", "what_changes": "the atoms of that element on the cell's terrace", "here": 9}], "method": {"slab": "The slab was cut from the bulk crystal, with 4 atomic layers. The lowest 2 are held at the bulk's places. For this record DFT relaxed all but the 32 held atoms of the slab's 76 (Ru₆₅O₁₁), in a periodic cell of 10.79 by 10.79 Å at 120° (1.01 nm²) that is 22.5 Å high.", "dft": "Plane-wave PAW DFT, with a cutoff of 540 eV (around which the plane waves fade out), a 3×3 mesh of k-points shifted from Γ by 0.5 and 0.5 of a step, Gaussian smearing of 0.2 eV and a dipole correction. Each gas is one molecule in a box, at the same cutoff. Structures were converged on r²SCAN+rVV10's own forces, to 0.03 eV/Å unless a doubt says otherwise, by our optimiser, in which a learned potential only chooses the next point. Each energy is then a single point with a search for lower electronic states, magnetic ones included. The values in rev-vdW-DF2 and RPBE are such single points on r²SCAN+rVV10's structures, and not those methods' own minima or saddles. RPBE has no dispersion term, so can put a state that dispersion binds, as it does a large adsorbed molecule, far too high.", "search": "Paths were searched with the potential PET-MAD (PET-MAD-S 1.6, learned from r²SCAN without spin), with D3(BJ) added. From 8 choices of reacting atoms it relaxed 435 poses with the bonds half made, tried to climb from 28 of them to saddles, and drove the bonds from 40 other starts, and found 58 paths, repeats included. The choices were of these sorts: with O pulled along the terrace; with O pulled off the terrace. 7 of the lowest paths were then tried in DFT. Each saddle has a negative curvature in DFT, and was followed down on both sides. A lower path, or another reaction altogether, may exist. Beside those counts, a second search from 60 new starts, with another learned potential, offered DFT two further paths. A further search with the first potential set a terrace's O down all around the group, and pulled it in from 6 places where it came to rest. DFT found no sound and clearly lower path from those. The path from those searches leaves out a move of over 1 Å on the terrace. So a learned potential tried 262 hops, turns and uptakes, in search of a whole route, with any minima that the terrace's symmetry or an exchange of like atoms relates taken as one. DFT sized 1 route, by a few steps of relaxation at new minima, and across the proposed modes of new saddles. The record gives the best that DFT then followed, with each saddle converged and followed down on both sides. ", "zero_point_terms": "They are harmonic, from the vibrations of 13 atoms at and around the reacting bonds, with all the others held.", "warnings": "The optimiser's points go through the program's interface for dynamics, which can warn of a trajectory's energy whenever the search jumps to an unrelated structure. A real change of electronic state at a given structure shows against its single point, and is then listed as a doubt."}, "known_errors": ["This sort of step hasn't been checked against measurements. In a related check of 14 measured bonds of H, O, Cl and I atoms to metals, r²SCAN+rVV10 overbound by a mean 12% (28% in the four with a halogen), where RPBE erred by 5%.", "In 25 such steps whose site and path were searched again, from other seeds and harder, the barrier moved by a mean 0.09 eV (16%). It fell by 0.1 to 0.2 eV in four, and rose by 0.1 to 0.5 eV in six. ", "Energies are electronic ones, extrapolated to no smearing, with no zero-point, thermal or entropy terms and no spin–orbit coupling. They hold for this slab and coverage, and the slab's size wasn't varied for this case.", "The adatom stands for one that a step edge, an ion or earlier etching has supplied, and the cost of making it isn't included. Real metals often etch through a thicker reacted layer, or as dimers and trimers, which weren't calculated."], "reacting_bonds": {"mechanism_searched": "The adatom binds one more O, which may also stay bound to the terrace. The path ends at the adsorbed RuO₃, if that has a minimum, and the desorption is then given only as an energy.", "bonds_to_form": ["Ru65–O68"], "bonds_free_to_break_or_stay": ["Ru58–O68", "Ru62–O68", "Ru63–O68"]}, "outcome": "One saddle was found on the path. The step's largest rise is from the surface before the step to the products apart. At the path's end the new ligand is on 2 terrace atoms.", "values": [{"quantity": "barrier", "definition": "The energy of the saddle less that of the surface before the step.", "eV": {"r²SCAN+rVV10": 0.56, "rev-vdW-DF2": 0.51, "RPBE": 0.49}, "agreement": "The slab's 2 methods with dispersion span 0.05 eV, or 9% of r²SCAN+rVV10's value.", "zero_point_term_to_add_eV": {"r²SCAN+rVV10": -0.04}}, {"quantity": "reverse barrier", "definition": "The energy of the saddle less that of the path's end.", "eV": {"r²SCAN+rVV10": 0.07, "rev-vdW-DF2": 0.08, "RPBE": 0.11}, "agreement": "The slab's 2 methods with dispersion span 0.01 eV.", "zero_point_term_to_add_eV": {"r²SCAN+rVV10": -0.01}}, {"quantity": "largest rise", "definition": "Each method's own largest rise from one state to a later one, between the reactants and the products, among the states that it calculated. In r²SCAN+rVV10 it's from the surface before the step to the products apart.", "eV": {"r²SCAN+rVV10": 4.02, "rev-vdW-DF2": 3.54, "RPBE": 2.25}, "agreement": "The slab's 2 methods with dispersion span 0.48 eV, or 12% of r²SCAN+rVV10's value.", "zero_point_term_to_add_eV": {"r²SCAN+rVV10": -0.05}}, {"quantity": "reaction energy", "definition": "The energy of the products apart less that of the surface before the step. It's negative where the step releases energy. The surface after is the lowest of 4 relaxed forms.", "eV": {"r²SCAN+rVV10": 4.02, "rev-vdW-DF2": 3.54, "RPBE": 2.25}, "agreement": "The slab's 2 methods with dispersion agree on the sign, and span 0.48 eV, or 12% of r²SCAN+rVV10's value. RPBE, without dispersion, has the same sign as r²SCAN+rVV10.", "zero_point_term_to_add_eV": {"r²SCAN+rVV10": -0.05}}, {"quantity": "reaction energy before anything leaves", "definition": "The energy of the path's end less that of the surface before the step. The path's end may not be the adsorbed product's lowest form.", "eV": {"r²SCAN+rVV10": 0.49, "rev-vdW-DF2": 0.42, "RPBE": 0.38}, "agreement": "The slab's 2 methods with dispersion agree on the sign, and span 0.07 eV, or 14% of r²SCAN+rVV10's value. RPBE, without dispersion, has the same sign as r²SCAN+rVV10.", "zero_point_term_to_add_eV": {"r²SCAN+rVV10": -0.02}}, {"quantity": "desorption energy of what leaves", "definition": "The energy of the products apart less that of the path's end. It includes the surface's relaxation afterwards, and no barrier to it was searched for. The path's end may not be the adsorbed product's lowest form.", "eV": {"r²SCAN+rVV10": 3.53, "rev-vdW-DF2": 3.12, "RPBE": 1.88}, "agreement": "The slab's 2 methods with dispersion agree on the sign, and span 0.41 eV, or 12% of r²SCAN+rVV10's value. RPBE, without dispersion, has the same sign as r²SCAN+rVV10.", "zero_point_term_to_add_eV": {"r²SCAN+rVV10": -0.03}}, {"quantity": "reaction energy to the lowest adsorbed product found", "definition": "The energy of the lowest adsorbed product of a separate search, to which no path is given, less that of the surface before the step. In it the adatom is on 2 terrace atoms, and has O at 1.66 Å (clear of the terrace), O at 1.81 Å (on 1 terrace atom) and O at 1.93 Å (on 2 terrace atoms).", "eV": {"r²SCAN+rVV10": 0.16, "rev-vdW-DF2": 0.14, "RPBE": 0.13}, "agreement": "The slab's 2 methods with dispersion agree on the sign, and span 0.02 eV, or 12% of r²SCAN+rVV10's value. RPBE, without dispersion, has the same sign as r²SCAN+rVV10."}, {"quantity": "desorption energy from the lowest adsorbed product found", "definition": "The energy of the products apart less that of this adsorbed product. No barrier to it was searched for.", "eV": {"r²SCAN+rVV10": 3.86, "rev-vdW-DF2": 3.41, "RPBE": 2.12}, "agreement": "The slab's 2 methods with dispersion agree on the sign, and span 0.45 eV, or 12% of r²SCAN+rVV10's value. RPBE, without dispersion, has the same sign as r²SCAN+rVV10."}], "rate_constants": {"about": "log₁₀ of rates in s⁻¹ over one saddle at one site, by harmonic transition-state theory. Each takes its method's energies, and r²SCAN+rVV10's quantum vibrations of the atoms that the zero-point terms cover, with those under 50 cm⁻¹ raised to that. The spread is that of the methods with dispersion. It isn't the whole error, since tunnelling, other paths, anharmonic motion and the other atoms' entropy are left out. None is given where a barrier is too low for the theory, or from a molecule that the method binds by under 3kT. They haven't been checked against measurements, and aren't rates of growth or etching.", "tables": [{"of": "From the surface before the step over the saddle. The products lie above this saddle, so the whole step can be far slower.", "rates": [{"celsius": 25, "log10_per_second": {"r²SCAN+rVV10": 3.9, "rev-vdW-DF2": 4.8, "RPBE": 5.1}, "spread_in_decades": 0.9}, {"celsius": 250, "log10_per_second": {"r²SCAN+rVV10": 7.9, "rev-vdW-DF2": 8.4, "RPBE": 8.6}, "spread_in_decades": 0.5}, {"celsius": 600, "log10_per_second": {"r²SCAN+rVV10": 10.0, "rev-vdW-DF2": 10.3, "RPBE": 10.4}, "spread_in_decades": 0.3}]}, {"of": "Backwards from the path's end over the saddle.", "rates": [{"celsius": 25, "log10_per_second": {"r²SCAN+rVV10": 11.7, "rev-vdW-DF2": 11.4, "RPBE": 10.9}, "spread_in_decades": 0.3}, {"celsius": 250, "log10_per_second": {"r²SCAN+rVV10": null, "rev-vdW-DF2": 12.0, "RPBE": 11.7}}, {"celsius": 600, "log10_per_second": {"r²SCAN+rVV10": null, "rev-vdW-DF2": 12.3, "RPBE": 12.1}}]}]}, "notes": ["In the surface after the step the other adsorbed O atoms are in the lowest arrangement that was relaxed for this record, so the energies to the gas include their rearranging."], "states": {"about": "All of these are r²SCAN+rVV10's, unless a key names another method. An atom's number is its place in the cell, and a bonded neighbour is any atom within about 1.3 times the sum of the covalent radii, which at a saddle can be a mere contact. Energies count from the surface before the step, with any arriving gas far away. An imaginary wavenumber is from DFT's curvature along a direction that the optimiser's model gave, so its size is a lower limit. Where a molecule has no bound empty level, its LUMO is a state of its box. A d band's centre is taken from 10 eV below the Fermi level to 5 eV above. The dipole is the whole cell's, and is positive where its positive end is on top.", "in_order": [{"state": "the surface before the step", "is": "a minimum", "energy_eV": 0.0, "lengths_Å": {"Ru65–O68": 2.99, "Ru58–O68": 1.97, "Ru62–O68": 2.0, "Ru63–O68": 1.98}, "bonded_neighbours_Å": {"Ru58": "O68 1.97, 10 Ru at 2.56 to 2.79", "Ru62": "O74 1.99, O68 2.00, 9 Ru at 2.63 to 2.76", "Ru63": "O68 1.98, O72 1.99, 9 Ru at 2.59 to 2.79", "Ru65": "O66 1.66, O67 1.78, Ru54 2.47, Ru58 2.56, Ru59 2.87", "O68": "Ru58 1.97, Ru63 1.98, Ru62 2.00"}, "bader_charges_e": {"Ru58": 0.25, "Ru62": 0.51, "Ru63": 0.52, "Ru65": 1.18, "O68": -0.84}, "work_function_eV": 6.36, "d_band_centres_from_the_fermi_level_eV": {"Ru58": -2.06, "Ru62": -2.0, "Ru63": -2.04, "Ru65": -2.03}, "dipole_e_Å": -0.68}, {"state": "the path's start", "is": "a minimum", "energy_eV": 0.0, "lengths_Å": {"Ru65–O68": 2.99, "Ru58–O68": 1.97, "Ru62–O68": 2.0, "Ru63–O68": 1.98}}, {"state": "the saddle", "is": "a saddle", "energy_eV": 0.56, "lengths_Å": {"Ru65–O68": 2.19, "Ru58–O68": 1.96, "Ru62–O68": 2.4, "Ru63–O68": 2.09}, "angles_deg": {"Ru58–O68–Ru65": 74, "Ru62–O68–Ru65": 145, "Ru63–O68–Ru65": 120}, "imaginary_wavenumber_per_cm": 212, "bonded_neighbours_Å": {"Ru58": "O68 1.96, 10 Ru at 2.49 to 2.72", "Ru62": "O74 1.96, 9 Ru at 2.63 to 2.80", "Ru63": "O72 1.98, O68 2.09, 9 Ru at 2.61 to 2.76", "Ru65": "O66 1.65, O67 1.82, O68 2.19, Ru58 2.49, Ru54 2.65, Ru59 2.82", "O68": "Ru58 1.96, Ru63 2.09, Ru65 2.19"}, "bader_charges_e": {"Ru58": 0.22, "Ru62": 0.41, "Ru63": 0.49, "Ru65": 1.31, "O68": -0.88}, "work_function_eV": 6.27, "dipole_e_Å": -0.62}, {"state": "the path's end", "is": "a minimum", "energy_eV": 0.49, "lengths_Å": {"Ru65–O68": 1.95, "Ru58–O68": 1.98, "Ru62–O68": 2.77, "Ru63–O68": 2.22}, "bonded_neighbours_Å": {"Ru58": "O68 1.98, 10 Ru at 2.53 to 2.73", "Ru62": "O74 1.96, 9 Ru at 2.59 to 2.78", "Ru63": "O72 1.97, O68 2.22, 9 Ru at 2.63 to 2.79", "Ru65": "O66 1.66, O67 1.82, O68 1.95, Ru58 2.53, Ru54 2.67, Ru59 2.81", "O68": "Ru65 1.95, Ru58 1.98, Ru63 2.22"}, "bader_charges_e": {"Ru58": 0.21, "Ru62": 0.34, "Ru63": 0.45, "Ru65": 1.41, "O68": -0.86}, "work_function_eV": 6.29, "dipole_e_Å": -0.64}, {"state": "the surface after the step", "is": "a minimum", "bonded_neighbours_Å": {"Ru58": "O69 1.99, O75 1.99, 9 Ru at 2.60 to 2.79", "Ru62": "O76 1.99, O69 1.99, 9 Ru at 2.60 to 2.79", "Ru63": "O69 1.98, 9 Ru at 2.58 to 2.79"}, "bader_charges_e": {"Ru58": 0.5, "Ru62": 0.5, "Ru63": 0.28}, "work_function_eV": 5.93, "dipole_e_Å": -0.44}, {"state": "the leaving gas", "is": "a molecule of RuO₃", "lengths_Å": {"Ru65–O68": 1.68}, "bonded_neighbours_Å": {"Ru65": "O68 1.68, O66 1.68, O67 1.68", "O68": "Ru65 1.68"}, "bader_charges_e": {"Ru65": 1.88, "O68": -0.63}, "homo_lumo_gap_eV": {"r²SCAN+rVV10": 1.57}}]}, "structures": {"about": "Positions in Å of the reacting groups and the atoms that hold them, with the vacuum along +z. The minima and saddles are r²SCAN+rVV10's. The slab is periodic in its plane, so two bonded atoms may be printed a cell apart.", "the path's start": "Ru54 2.71 3.07 12.29; Ru58 5.33 3.07 12.40; Ru59 4.04 5.44 12.34; Ru62 8.06 3.10 12.38; Ru63 6.74 5.47 12.38; Ru65 3.84 3.49 14.44; O66 3.69 2.30 15.58; O67 3.99 5.27 14.34; O68 6.68 3.90 13.58", "the saddle": "Ru54 2.76 3.09 12.33; Ru58 5.35 3.08 12.31; Ru59 4.04 5.47 12.33; Ru62 8.04 3.13 12.38; Ru63 6.70 5.42 12.40; Ru65 4.22 3.63 14.46; O66 3.70 2.58 15.63; O67 4.03 5.43 14.29; O68 6.28 3.94 13.80", "the path's end": "Ru54 2.75 3.09 12.31; Ru58 5.37 3.09 12.34; Ru59 4.03 5.47 12.32; Ru62 8.07 3.11 12.31; Ru63 6.67 5.38 12.42; Ru65 4.17 3.69 14.49; O66 3.59 2.69 15.68; O67 3.78 5.46 14.26; O68 6.03 3.95 14.00"}, "run_times": ["search for an adatom's site with the learned potential PET-MAD and D3(BJ), 2 runs (76 atoms): 367 to 981 s each on 16 vCPUs (AMD EPYC, Intel Xeon).", "r²SCAN+rVV10 relaxation, with the learned potential PET-MAD choosing the steps, 13 runs (72 to 76 atoms): 154 to 446 s each on 16 vCPUs (AMD EPYC, AMD EPYC 9755, Intel Xeon).", "r²SCAN+rVV10 single point, with a search for lower electronic states, 17 runs (72 to 76 atoms): 738 to 1,677 s each on 16 vCPUs (AMD EPYC, AMD EPYC 9755, Intel Xeon).", "r²SCAN+rVV10 relaxations of a molecule in the DFT code, from several shapes and spins (4 atoms): 641 s on 8 vCPUs (AMD EPYC).", "starts for a second search with the learned potential PET-MAD and D3(BJ), 2 runs (76 atoms): 166 to 351 s each on 8 vCPUs (AMD EPYC).", "searches for saddles and their ends with a learned potential, and not DFT, 7 runs (76 atoms): 11 to 157 s each on one shared H100.", "single points on a second search's paths with the learned potential PET-MAD and D3(BJ), 2 runs (76 atoms): 60 to 66 s each on 4 vCPUs (AMD EPYC, Intel Xeon).", "search for the step's paths with the learned potential PET-MAD and D3(BJ), 2 runs (76 atoms): 854 to 934 s each on 16 vCPUs (AMD EPYC, Intel Xeon).", "r²SCAN+rVV10 search for saddles and their ends in the DFT code, with the learned potential PET-MAD choosing the steps, 3 runs (76 atoms): 1,535 to 12,166 s each on 16 vCPUs (AMD EPYC, AMD EPYC 9755, Intel Xeon).", "relaxations with the learned potential PET-MAD and D3(BJ) (72 atoms): 319 s on 8 vCPUs (AMD EPYC).", "r²SCAN+rVV10 relaxation of a molecule in the DFT code, with the learned potential PET-MAD choosing the steps, 2 runs (4 atoms): 27 to 32 s each on 8 vCPUs (AMD EPYC).", "r²SCAN+rVV10 single point of a molecule in the DFT code, with a search for lower electronic states, 2 runs (4 atoms): 52 to 66 s each on 8 vCPUs (AMD EPYC).", "rev-vdW-DF2 single point of a molecule in the DFT code, with a search for lower electronic states (4 atoms): 31 s on 8 vCPUs (AMD EPYC).", "RPBE single point of a molecule in the DFT code, with a search for lower electronic states (4 atoms): 16 s on 8 vCPUs (AMD EPYC).", "rev-vdW-DF2 single point, with a search for lower electronic states, 2 runs (76 atoms): 478 to 554 s each on 16 vCPUs (AMD EPYC, AMD EPYC 9755).", "RPBE single point, with a search for lower electronic states, 2 runs (76 atoms): 411 to 593 s each on 16 vCPUs (AMD EPYC, AMD EPYC 9755).", "rev-vdW-DF2 single points on 3 structures in the DFT code, with a search for lower electronic states (76 atoms): 1,921 s on 16 vCPUs (AMD EPYC 9755).", "RPBE single points on 3 structures in the DFT code, with a search for lower electronic states (76 atoms): 1,502 s on 16 vCPUs (AMD EPYC 9755).", "r²SCAN+rVV10 force constants by finite differences in the DFT code, 6 runs (72 to 76 atoms): 2,547 to 4,658 s each on 16 vCPUs (AMD EPYC, AMD EPYC 9755).", "r²SCAN+rVV10 force constants by finite differences in the DFT code (4 atoms): 95 s on 8 vCPUs (AMD EPYC).", "search for paths from an adatom's other sides with the learned potential PET-MAD and D3(BJ) (76 atoms): 1,590 s on 16 vCPUs (AMD EPYC).", "relaxations with a learned potential, and not DFT (76 atoms): 1 s on one shared H100.", "r²SCAN+rVV10 rough relaxation of a proposed saddle across its mode in the DFT code, with the learned potential PET-MAD choosing the steps (76 atoms): 397 s on 16 vCPUs (AMD EPYC 9755).", "rev-vdW-DF2 single points on 2 structures in the DFT code, with a search for lower electronic states (76 atoms): 1,152 s on 16 vCPUs (AMD EPYC 9755).", "RPBE single points on 2 structures in the DFT code, with a search for lower electronic states (76 atoms): 1,008 s on 16 vCPUs (AMD EPYC 9755)."]}